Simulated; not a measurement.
{"formula": "TbBiNi2O6", "space_group": "R3", "property": "effective masses", "method": {"name": "r²SCAN+U without spin–orbit coupling or phonons, as the bare bands' conductivity masses, averaged over each edge's carriers at 300 K", "program": "Our DFT code and BoltzTraP2 26.3.1"}, "notes": ["A carrier's mass is the harmonic mean over directions.", "The distance to the next band is the least at one k-point, among the states within 0.1 eV of the edge.", "A density-of-states mass is that of one band with both spins which would hold as many carriers.", "Real 4f levels, which are left out, can lie within the gap, and then take the place of a band edge.", "The moments are held in their order, which a real crystal may have lost at 300 K. Another order, even of nearly the same energy, can halve or double a heavy mass.", "These masses can depend strongly on the U, and with the same U two codes differed by a quarter in one of our tests. Real carriers in such a crystal may hop as small polarons, which are left out.", "Coordinates of k are in the reciprocal axes of the conventional cell.", "The remaining notes are on the crystal's structure and ground state.", "Tb is calculated as trivalent, with its 4f electrons held in the core, so their moment and levels are left out. Its PAW file is pslibrary's, regenerated with an added f projector that was set by agreement with VASP.", "Tb's filled 4f level can really lie above the anions' bands, and narrow the gap greatly.", "In our tests on oxides of divalent Mn or Ni, the gap in r²SCAN with a U was mostly too narrow, by up to 1.8 eV.", "The ground state's values with spin–orbit coupling are our DFT code's without it, plus the changes that VASP finds in r²SCAN+U, since our DFT code can't add it with our PAW files that hold 4f electrons in the core.", "r²SCAN+U can choose the wrong magnetic order, or give one to a crystal that really has none."], "caution": "Some of these results are doubtful; see the notes after them.", "values": {"electron_mass_mₑ": 0.53, "electron_masses_by_direction_mₑ": {"in the ab plane": 0.5, "along c": 0.61}, "electron_density_of_states_mass_mₑ": 0.45, "effective_density_of_conduction_states_at_300_K_per_cm3": 7.6e+18, "conduction_bottom_at": "Γ", "distance_to_the_next_conduction_band_of_its_spin_eV": 2.82, "distance_to_the_conduction_bottom_of_the_other_spin_eV": 0.01, "hole_mass_mₑ": 6.0, "hole_masses_by_direction_mₑ": {"in the ab plane": 6.8, "along c": 4.9}, "hole_density_of_states_mass_mₑ": 9.9, "effective_density_of_valence_states_at_300_K_per_cm3": 7.8e+20, "valence_top_at": "zone-boundary point k = (0.5, 0, 0.5)", "distance_to_the_next_valence_band_of_its_spin_eV": 0.09, "distance_to_the_valence_top_of_the_other_spin_eV": 0.08}, "structure": {"cell": {"a": 5.383, "c": 14.332}, "sites": [["Tb", "3a", 0, 0, 0], ["Bi", "3a", 0, 0, 0.4881], ["Ni", "3a", 0, 0, 0.2837], ["Ni", "3a", 0, 0, 0.7868], ["O", "9b", 0.0161, 0.3154, 0.8804], ["O", "9b", 0.0242, 0.6245, 0.0513]], "relaxed_in": "r²SCAN+U (U = 2.4 eV on Ni)", "starting_structure": "a calculated one from the Alexandria database"}, "ground_state": {"method": "r²SCAN+U", "program": "our DFT code", "energy_above_hull_meV_per_atom": 34, "magnetic_order_without_4f_moments": "ferrimagnetic"}, "notes_on_the_results": {"notes": ["The gap of these bands, 1.27 eV, is well under HSE06's, 2.17, but HSE06 can overstate the gaps of such compounds, so either may be the nearer.", "The remaining notes are on the crystal's structure and ground state.", "Its opposed Ni moments are equal, as in an antiferromagnet, and it counts as ferrimagnetic only because no symmetry relates their sites."], "on_the_method": {"known_error": "We have no test on magnets or on bands as narrow as its holes', whose masses depend strongly on the functional and the U, and whose real carriers often hop as small polarons."}}, "run_times": {"this_property": ["Our DFT code, r²SCAN+U single point with band energies, 5 runs (10 atoms, 7×7×7 k-mesh, spin-polarised): from 19 s (bands at 79 k-points) to 40 s (bands at 298 k-points) on 16 vCPUs, summing to 2.6 min.", "Our DFT code, r²SCAN+U single point with band energies (10 atoms, 7×7×7 k-mesh, bands at 1 k-point, spin-polarised): 40 s on 4 vCPUs (Intel Xeon).", "BoltzTraP2, band interpolation and Boltzmann transport (10 atoms, 6 bands, 415 irreducible k-points): 8 s on 4 vCPUs (Intel Xeon).", "Together these used 45 vCPU-minutes."]}}